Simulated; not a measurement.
{"film": "amorphous In–Ga–Zn oxide (In:Ga:Zn = 2:2:1)", "defect": "one added H", "method": "Plane-wave PAW DFT in VASP 6.6.1, with the potentials In_d, Ga_d_GW, Zn, O and H, at 450 eV, in a periodic amorphous cell of about 72 metal atoms, made self-consistent at the one k-point (¼, ¼, ¼). Each run begins with a rough one in PBEsol, which in a charged cell gives a BRMIX warning, as it starts from neutral atoms. Every run is a single point at a structure that r²SCAN relaxed in our DFT code, in a cell that a learned potential had quenched. A defect's structure is a minimum from a search about one site. It needn't be the lowest there, nor its charge the stable one. The cell has one defect for about 100 O, and a uniform background cancels any charge. Its O are matched to the perfect film's by the least movement, which also names any vacant site, and a distance from the defect is from the nearest of that site and its H. r²SCAN and LAK are meta-GGAs, and HSE06 is a screened hybrid. A quadrupole coupling, as NMR sees it, is C_Q = eQV_zz/h, where V_zz is the largest principal value in size of the electric field gradient at the nucleus, with the atoms at rest and no spin. η is that tensor's asymmetry, from 0 to 1, and near 1 the sign of C_Q means little. Q is 2.85783 for ²H, −25.58 for ¹⁷O, 772 for ¹¹⁵In, 107 for ⁷¹Ga and 122 for ⁶⁷Zn, in mb (Pyykkö, Mol. Phys. 116, 1328, 2018), the last good to 8%. The cores are frozen, so their polarisation is left out. The atoms described are any H, any hydroxyl's O, the nearest metal to any H on metal and, where electrons are trapped, the nearby metal or pair of metals whose spheres gain most s electrons in r²SCAN. Beside an H, those must also match the metals that hold the electrons in our DFT code. If that leaves no O or no metal, the most changed one is added, which is that within 4 Å whose 1s level the defect moves most, up or down. In, Ga and Zn count as bonded to O within 2.65, 2.35 and 2.5 Å, and to H within 2.45, 2.2 and 2.25, and H to O within 1.3.", "film's_making": "The film is modelled by 8 cubic, periodic and stoichiometric cells of 168 atoms, with no surface and no hydrogen of their own. A learned potential cooled each from a melt, at 10 K/ps from 1,900 to 700 K, at no pressure. r²SCAN relaxed the cells to zero pressure, though a cube keeps a shear stress of about 1 GPa, and aged them: it put a vacancy (neutral, and +2) or a proton at each O, or a hydride beside each metal atom, relaxed, undid that and relaxed again, and kept any form that was over 0.04 eV lower with no O–O or metal–metal bond. A wider search can still find lower ones. A sputtered or ALD film isn't made so, and its structure may differ.", "known_errors": "Against PySCF's r²SCAN with all electrons in 11 small molecules, the gradients at In, Ga and Zn were on average 10 to 12% too small with the usual potentials, and 2 to 4% with semicore ones, which free the next s and p shells. With either they were about 4% too small at O, and 3% too large at H. In four cells of amorphous InGaZnO₄, semicore potentials raised In's by 10%, Ga's by 9% and Zn's by 4%. No value here is corrected for that. In five defects' cells with the usual potentials, a cutoff of 600 eV or four k-points moved an element's in r²SCAN by under 1% on average. No larger cell was tried, and no second code has repeated a film.", "lab_check": "Against seven measured couplings of Zn, Ga and O in crystalline oxides and hydroxides, r²SCAN's median miss was 20%, which misses our bar of 15%, LAK's 20% and HSE06's 18%. r²SCAN's were 20 to 26% too small at three Ga, 43% at the one Zn, and up to 17% too large at three O. With semicore potentials, which we tried afterwards, its median miss was 18%. We found none at In or H, or in a film.", "series": "Quadrupole couplings: added H atoms in amorphous In–Ga–Zn oxide (In:Ga:Zn = 2:2:1)", "cell": {"name": "cell 8, site 157", "atoms_with_no_defect": "In28 Ga28 Zn14 O98", "side_Å": 12.98, "film's_density_g/cm³": 5.88}, "charge": "−1", "hydrogen_is": "a hydroxyl", "atoms_within_4_Å_of_the_defect_or_described_below,_by_their_numbers_in_this_cell,_xyz_in_Å": "H 168: 0.00 0.00 0.00; O 152: -0.89 0.29 0.31; O 157: 1.26 -0.90 -0.87; In 0: -1.80 -1.66 0.94; In 13: -1.51 2.24 -0.63; In 17: -0.04 -2.05 -2.09; O 80: 1.56 -1.17 2.19; O 129: -0.19 -2.94 0.12; O 154: 0.78 1.73 2.32; Ga 29: 2.19 0.54 2.02; In 4: -1.35 1.11 2.50; Ga 47: 2.91 -0.05 -1.11; In 21: 1.91 -2.52 0.56; O 125: -2.38 -1.80 -1.24; O 101: -1.39 -0.90 2.87; O 99: 3.29 0.54 0.56; O 106: -0.40 2.48 -2.31; O 95: 2.29 1.28 -2.22; O 124: -0.61 -0.47 -3.46; O 133: -2.10 2.62 1.29; O 117: -3.02 1.14 -1.67; In 15: 0.71 1.10 -3.54; Ga 48: -3.70 -0.46 -1.14; Zn 56: 4.47 -2.93 0.91", "about_this_form": ["This form is a minimum in r²SCAN, but not in HSE06. Relaxing it in HSE06 in our DFT code led to another structure, with a move of 0.5 Å. All values here, HSE06's included, are at r²SCAN's structure.", "A wider search in r²SCAN has since found a lower form at this site and charge.", "Its H is bonded as at charge +1, and metals nearby trap the two further electrons. Except in Ga-rich films with no In, such forms nearly always lie over their site's form at +1 in HSE06, even with the Fermi level at the conduction edge.", "The film doesn't go back once this defect is undone, so its changes include a lasting rearrangement."], "nuclei": [{"nucleus": "²H of atom 168", "is": "a hydroxyl's H", "neighbours_(and_how_many_O_each_metal_has)": "nearest O at 0.993 and 1.78 Å; its O has In at 2.24 Å (5 O), In at 2.25 Å (6 O), In at 2.37 Å (6 O)", "C_Q_MHz": {"r²SCAN": 0.214, "LAK": 0.212, "HSE06": 0.214}, "η": {"r²SCAN": 0.07, "LAK": 0.07, "HSE06": 0.07}}, {"nucleus": "¹⁷O of atom 152", "is": "a hydroxyl's O", "neighbours_(and_how_many_O_each_metal_has)": "In at 2.24 Å (5 O), In at 2.25 Å (6 O), In at 2.37 Å (6 O); H at 0.993 Å", "from_the_defect_Å": 0.99, "in_the_perfect_film": "In at 2.13 Å (5 O), In at 2.14 Å (6 O), In at 2.29 Å (6 O)", "moved_from_there_Å": 0.6, "in_the_perfect_film_in_r²SCAN": {"C_Q_MHz": 4.05, "η": 0.57}, "C_Q_MHz": {"r²SCAN": 5.3, "LAK": 5.26, "HSE06": 5.39}, "η": {"r²SCAN": 0.89, "LAK": 0.98, "HSE06": 0.86}}, {"nucleus": "¹¹⁵In of atom 21", "is": "a metal with a share of the trapped electrons", "neighbours": "O at 2.14, 2.19, 2.25 and 2.64 Å; nearest metal Zn at 2.62 Å", "from_the_defect_Å": 3.21, "in_the_perfect_film": "O at 2.09, 2.09, 2.10, 2.19 and 2.24 Å; nearest metal Ga at 2.91 Å", "moved_from_there_Å": 0.61, "s_electrons_gained_in_r²SCAN": 0.2, "in_the_perfect_film_in_r²SCAN": {"C_Q_MHz": 193, "η": 0.81}, "C_Q_MHz": {"r²SCAN": -351, "LAK": -363, "HSE06": -373}, "η": {"r²SCAN": 0.56, "LAK": 0.53, "HSE06": 0.54}}, {"nucleus": "⁶⁷Zn of atom 56", "is": "a metal with a share of the trapped electrons", "neighbours": "O at 1.98, 1.98 and 2.01 Å; nearest metal In at 2.62 Å", "from_the_defect_Å": 5.42, "in_the_perfect_film": "O at 1.92, 1.96, 1.96 and 2.03 Å; nearest metal In at 3.12 Å", "moved_from_there_Å": 0.18, "s_electrons_gained_in_r²SCAN": 0.05, "in_the_perfect_film_in_r²SCAN": {"C_Q_MHz": 15.9, "η": 0.41}, "C_Q_MHz": {"r²SCAN": 6.7, "LAK": 7.4, "HSE06": 7.1}, "η": {"r²SCAN": 0.69, "LAK": 0.78, "HSE06": 0.78}}], "other_atoms_within_4_Å": {"columns": "the atom (and its neighbours), its distance from the defect in Å, C_Q in MHz in the perfect film in r²SCAN, the same here in r²SCAN, LAK and HSE06, and η here in r²SCAN", "rows": ["O 157 (In2Ga) 1.78 -4.13 -3.98 -3.73 -4.17 0.54", "In 0 (6 O) 2.63 -251 227 225 240 0.29", "In 13 (5 O) 2.77 215 -337 -334 -357 0.20", "In 17 (6 O) 2.93 -138 -277 -275 -292 0.77", "O 80 (In2Ga) 2.94 4.68 4.66 4.40 4.84 0.35", "O 129 (In3Ga) 2.94 2.42 1.54 1.37 1.66 0.67", "O 154 (InGa2) 2.99 5.48 5.43 4.94 5.70 0.16", "Ga 29 (4 O) 3.03 13.6 12.1 12.0 12.6 0.47", "In 4 (6 O, was 5 O) 3.05 -339 -320 -318 -339 0.33", "Ga 47 (4 O) 3.11 10.4 12.6 12.6 13.2 0.30", "O 125 (In3Ga) 3.23 -2.96 3.27 3.10 3.41 0.73", "O 101 (In3) 3.31 7.11 6.79 6.32 7.08 0.17", "O 99 (Ga2, was InGa2) 3.38 -4.73 -4.37 -4.07 -4.57 0.79", "O 106 (In2Ga) 3.41 4.78 5.37 4.99 5.61 0.52", "O 95 (InGa2) 3.44 5.49 5.58 5.10 5.83 0.13", "O 124 (In2Ga) 3.55 6.11 6.16 5.73 6.42 0.36", "O 133 (In3) 3.60 5.04 5.01 4.56 5.34 0.35", "O 117 (In2Ga) 3.64 4.22 4.83 4.39 5.12 0.85", "In 15 (5 O) 3.78 148 151 149 158 0.64", "Ga 48 (4 O) 3.90 17.0 15.8 15.7 16.2 0.42"]}, "run_times": ["r²SCAN ground state, with core levels and field gradients, in VASP, 2 runs (168 to 169 atoms): 695 to 729 s each on 16 vCPUs (AMD EPYC).", "LAK ground state, with core levels and field gradients, in VASP (169 atoms): 698 s on 16 vCPUs (Intel Xeon).", "HSE06 ground state, with core levels and field gradients, in VASP (169 atoms): 2,864 s on 16 vCPUs (AMD EPYC)."]}